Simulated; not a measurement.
{"formula": "Na2PtO2", "space_group": "Immm", "property": "relaxed structure and formation energy", "method": {"name": "r²SCAN", "program": "dft", "known_error": "On oxides and halides in our tests, it missed measured formation enthalpies by 0.07 eV per atom and volumes by 1% on average. Its competing phases and elements may have used one too. Put on one zero, their energies agreed within 0.13 meV per atom in nine of ten, but about one magnetic run in fifty ended in another state."}, "notes": ["A learned potential took the relaxation's first steps, and DFT finished it. No distortion of lower symmetry was looked for, except any that an order of spins or orbitals brings, so the crystal may be unstable against one.", "The values with spin–orbit coupling rest on a further run, with no atom moved. All the others leave it out.", "The hull is built from a list of measured and predicted phases of these elements, in the same method. Most of those were relaxed by a learned potential and then loosely by DFT, which in a few left the potential's cell as it was.", "In our tests the cohesive energies of 22 transition metals missed by 0.4 eV per atom on average, and a compound carries its elements' errors in proportion.", "The formation energy is relative to bcc Na, fcc Pt and O₂ molecules.", "Our list of phases has no other structure of this formula, so none was compared.", "In our tests on compounds of Rh, Ir, Pd, Pt or Au with oxygen or a halogen, the gap in r²SCAN was typically 30 to 50% narrower than HSE06's, which may itself be too wide."], "structure": {"cell": {"a": 3.138, "b": 4.571, "c": 9.428}, "sites": [["Na", "4i", 0, 0, 0.3237], ["Pt", "2a", 0, 0, 0], ["O", "4j", 0.5, 0, 0.1401]], "relaxed_in": "r²SCAN", "before_relaxation": {"source": "a measured one from the Crystallography Open Database", "space_group": "Immm", "cell": {"a": 3.119, "b": 4.585, "c": 9.588}, "sites": [["Na", "4i", 0, 0, 0.32], ["Pt", "2a", 0, 0, 0], ["O", "4j", 0.5, 0, 0.14]]}}, "values": {"formation_energy_eV_per_atom": -1.25, "energy_above_hull_meV_per_atom": 0, "cohesive_energy_eV_per_atom": 3.95, "band_gap_eV": 1.98, "gap_is_direct": false, "least_direct_gap_eV": 2.29, "density_g_per_cm3": 6.71, "volume_Å3_per_atom": 13.52, "magnetic_order": "none", "formation_energy_with_spin_orbit_eV_per_atom": -1.247, "band_gap_with_spin_orbit_eV": 1.99, "least_direct_gap_with_spin_orbit_eV": 2.19, "dimensions_of_bonding": 3, "is_polar": false, "nearest_neighbours_Å": {"Pt–O": 2.05, "Na–O": 2.31}, "neighbours": {"Na": "4 O (2 at 2.31 and 2 at 2.34 Å) [NaO₄, with angles of 84, 96 and 163°]", "Pt": "4 O at 2.05 Å [PtO₄ square, angles 80 to 100°]", "O": "2 Pt at 2.05 Å (100° apart) and 4 Na (2 at 2.31 and 2 at 2.34 Å)"}, "shortest_distances_of_other_pairs_Å": {"Na–Pt": 3.05, "Na–Na": 3.1, "Pt–Pt": 3.14}, "lowest_mixture_of_other_formulas": [{"formula": "Na2PtO3", "space_group": "Fddd", "share_of_atoms": 0.667, "formation_energy_eV_per_atom": -1.335, "structure_is_from": "the Materials Project"}, {"formula": "Na2O", "space_group": "Fm-3m", "share_of_atoms": 0.2, "formation_energy_eV_per_atom": -1.356, "structure_is_from": "the Materials Project"}, {"formula": "NaPt2", "space_group": "Fd-3m", "share_of_atoms": 0.133, "formation_energy_eV_per_atom": -0.438, "structure_is_from": "the Materials Project"}], "energy_above_that_mixture_meV_per_atom": -30}, "measured": ["Measured at an unlisted temperature: a = 3.119 Å, b = 4.585 Å and c = 9.588 Å (Urland and Hoppe, Zeitschrift für anorganische und allgemeine Chemie 392, 23, 1972; COD 1539405). The relaxed volume is 1.4% smaller. In the measured cell, the relaxed fractional coordinates put every atom within 0.04 Å of its measured place.", "Measured: volume 13.71 Å³/atom (diffraction)."], "notes_on_the_results": {"notes": ["Through its 4 O, Na shares edges with 4 Na and 1 Pt, and corners with 4 Na (Na–O–Na 84 to 163°) and 6 Pt. Through its 4 O, Pt shares edges with 2 Na and 2 Pt, and corners with 12 Na.", "The relaxed crystal is itself among the listed phases, one from the Materials Project, and the Materials Project or the COD lists a sample in its space group.", "No moments survive from a start with parallel spins.", "The band gap is indirect, from the zone-boundary point k = (0, 0, 1) to a point near k = (0.29, 0, 1). The least direct gap lies at a point near k = (0, 0.46, 0). Here k is in the reciprocal axes of the conventional cell."]}, "run_times": {"relaxation_and_ground_state": ["r²SCAN single point, 3 runs (5 atoms): from 4 s (120 k-points) to 6 s (540 k-points) on 4 vCPUs (AMD EPYC), summing to 16 s.", "r²SCAN relaxation (5 atoms, 128 k-points, 6 steps): 7 s on 4 vCPUs (AMD EPYC).", "r²SCAN single point with band energies, 2 runs (5 atoms, 128 k-points): 6 s (bands at 39 k-points) and 7 s (bands at 163 k-points) on 4 vCPUs (AMD EPYC).", "r²SCAN+SOC single point with band energies (5 atoms, 120 k-points, bands at 10 k-points): 6 s on 4 vCPUs (AMD EPYC).", "Together these used 2.8 vCPU-minutes."]}}